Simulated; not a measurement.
{"material": "amorphous Si₈₅Y₁₅ oxynitride with 63% N", "family": "silicate glasses and oxynitrides", "design": {"base": "Si", "second": "Y", "second_percent": 15, "third": null, "third_percent": 0, "fourth": null, "fourth_percent": 0, "nitrogen": 63}, "nominal_atomic_percent": {"N": 37.43, "O": 21.98, "Si": 34.5, "Y": 6.09}, "method": "One cell of this glass, which learned potentials quenched from the melt and DFT then relaxed. One cell's values scatter about the glass's. Springs kept the hot anions from pairing. So fast a quench leaves more disorder than a real glass has, and the composition may really crystallise or unmix. VASP then calculated the cells in r²SCAN+rVV10 at one k-point, without spin. A cell counts as relaxed if no force is over 0.15 eV/Å. A learned potential proposes how the ions follow a strain or a field, and directions in which it slides are pinned. That can leave one cell's modulus a fifth too high. The moduli are Voigt's averages, an upper bound. Neighbours are counted within 1.32 times the cation's usual distance to its three nearest anions, and their means are over the cations. The mean bond length averages each kind of bond's median. The formation energy is from the elements' crystals and molecules, whose runs had their own cutoff and k-meshes, with no correction. The electrons' responses are plain r²SCAN's. The spectrum is of independent electrons on a finer mesh, with the empty bands raised by HSE06's shift. Tauc's line is fitted where α is 30,000 to 200,000 per cm, and no gap is given where it ends well below the cells' lowest transitions. The index is at 633 nm, from ε∞ in a finite field, with that spectrum's dispersion.", "check_against_measurements": {"summary": "Against measurements on dense films and bulk glasses of oxides and oxynitrides, this method's mean error, and its root-mean-square error in a change, were: density 1% low and 5% (45 cases); Young's modulus 18% low and 21% (29 cases); index 1% high and 3% (34 cases); dielectric constant κ 3% low and 37% (76 cases); Tauc gap 13% low and 23% (31 cases, and 1 with no value). Over amorphous materials of all sorts, they were 1% high and 2% for 50 bond lengths, and 1% high and 13% for 53 coordination numbers. No formation energy or thermal conductivity was compared.", "properties": {"density": {"bar": "met", "least_change_taken_as_resolved": "12%"}, "Young's modulus": {"bar": "missed, with an error in a change of 21% (23% among films), against a bar of 11% and 64% for predicting no change", "least_change_taken_as_resolved": "26%"}, "refractive index": {"bar": "missed, with an error in a change of 4.1% among films, against a bar of 3.5% and 19% for predicting no change", "least_change_taken_as_resolved": "7%"}, "dielectric constant κ": {"bar": "missed, with an error in a change of 37% (45% among films), against a bar of 15% and 90% for predicting no change", "least_change_taken_as_resolved": "45%"}, "Tauc gap": {"bar": "missed, with an error in a change of 23%, against a bar of 9% and 39% for predicting no change", "least_change_taken_as_resolved": "26%"}, "mean bond length": {"bar": "missed, with an error in a change of 2.7% among films, against a bar of 2% and 22% for predicting no change", "least_change_taken_as_resolved": "4%"}, "mean coordination number": {"bar": "missed, with an error in a change of 13% (15% among films), against a bar of 10% and 69% for predicting no change", "least_change_taken_as_resolved": "17%"}}}, "atoms_in_the_cell": {"N": 38, "O": 22, "Si": 35, "Y": 6}, "density_g_per_cm3": 3.297, "youngs_modulus_gpa": 185.221, "mean_coordination": 4.293, "mean_bond_length_angstrom": 1.854, "formation_energy_ev_per_atom": -1.864, "static_dielectric_constant": 8.832, "refractive_index": 1.918, "tauc_gap_ev": 4.829, "bulk_modulus_gpa": 137.566, "shear_modulus_gpa": 72.602, "electronic_dielectric_constant": 3.582, "hse06_gap_between_levels_at_gamma_ev": 4.067, "failures": [], "structure_from_the_learned_potential": {"cubic_cell_side_angstrom": 10.66, "positions_angstrom": {"N": [[10.048, 10.127, 6.821], [9.418, 3.275, 4.467], [7.642, 2.324, 0.746], [10.139, 7.138, 0.243], [8.056, 0.431, 2.82], [1.062, 10.607, 9.432], [7.583, 7.79, 9.913], [2.846, 4.0, 7.868], [1.564, 2.684, 9.88], [2.326, 7.441, 0.361], [3.522, 1.209, 8.664], [5.623, 0.294, 9.464], [7.602, 10.38, 7.143], [6.948, 4.632, 3.763], [4.198, 8.285, 5.257], [9.071, 10.379, 10.648], [5.665, 4.36, 1.392], [1.18, 1.612, 7.234], [10.508, 1.294, 1.333], [3.162, 8.835, 2.832], [3.094, 4.606, 0.297], [8.161, 4.921, 6.258], [5.093, 1.294, 1.361], [9.362, 5.931, 8.59], [3.432, 8.97, 8.925], [2.579, 3.716, 5.496], [1.04, 5.297, 9.431], [0.712, 7.307, 2.678], [6.038, 9.215, 3.41], [5.359, 3.293, 9.898], [0.97, 7.843, 8.591], [4.845, 10.407, 6.834], [0.121, 4.172, 7.075], [2.125, 9.738, 6.736], [9.556, 3.322, 9.717], [8.559, 8.448, 1.977], [4.895, 6.582, 10.062], [0.708, 9.387, 1.446]], "O": [[3.531, 0.246, 4.569], [6.754, 9.869, 0.861], [6.841, 5.899, 8.232], [9.495, 5.803, 3.581], [4.144, 4.353, 3.58], [0.605, 0.524, 4.733], [5.043, 6.674, 2.968], [8.506, 9.294, 4.714], [7.992, 5.271, 0.172], [5.371, 4.09, 6.069], [9.292, 3.953, 1.866], [5.55, 7.916, 7.754], [2.294, 2.481, 2.892], [6.626, 1.287, 5.219], [6.039, 2.002, 7.617], [3.82, 6.08, 6.683], [8.455, 7.687, 6.808], [1.394, 4.789, 3.243], [8.902, 2.301, 6.803], [0.758, 6.498, 5.245], [4.445, 9.184, 0.554], [6.159, 6.485, 5.587]], "Si": [[9.344, 3.691, 6.107], [8.631, 9.259, 6.409], [0.436, 6.074, 3.766], [5.927, 2.704, 0.8], [1.865, 1.403, 8.886], [0.976, 6.946, 10.017], [3.634, 9.836, 5.806], [3.845, 4.412, 6.508], [8.224, 6.188, 7.381], [8.757, 6.518, 10.094], [5.469, 5.083, 2.899], [0.149, 10.564, 0.307], [5.369, 10.542, 0.422], [8.715, 4.382, 3.405], [4.974, 7.274, 6.356], [2.63, 3.804, 3.782], [4.643, 8.218, 3.515], [5.086, 1.929, 8.944], [10.184, 8.045, 1.723], [7.72, 9.402, 3.212], [8.561, 3.734, 0.335], [1.803, 9.258, 8.432], [2.349, 4.139, 9.562], [1.587, 3.216, 6.837], [3.797, 7.971, 10.319], [1.985, 8.166, 1.888], [6.66, 4.935, 5.443], [4.702, 4.823, 0.023], [8.722, 1.003, 1.348], [0.833, 0.139, 6.307], [8.005, 9.034, 0.381], [4.349, 10.346, 8.463], [6.293, 0.656, 6.688], [6.183, 7.117, 9.063], [10.291, 4.504, 8.772]], "Y": [[1.876, 0.27, 3.036], [9.123, 0.892, 8.411], [8.924, 1.057, 4.875], [1.494, 6.298, 7.13], [0.881, 3.313, 1.253], [5.517, 0.715, 3.501]]}}, "structure_relaxed_by_dft": {"cubic_cell_side_angstrom": 10.653, "positions_angstrom": {"N": [[10.043, 10.11, 6.825], [9.42, 3.269, 4.457], [7.64, 2.322, 0.758], [10.124, 7.137, 0.244], [8.064, 0.421, 2.823], [1.062, 10.594, 9.424], [7.575, 7.789, 9.902], [2.839, 3.993, 7.867], [1.557, 2.675, 9.876], [2.324, 7.433, 0.36], [3.52, 1.21, 8.662], [5.625, 0.299, 9.457], [7.599, 10.387, 7.124], [6.948, 4.62, 3.762], [4.189, 8.273, 5.247], [9.063, 10.367, 10.65], [5.666, 4.357, 1.392], [1.17, 1.607, 7.232], [10.496, 1.296, 1.323], [3.176, 8.834, 2.818], [3.101, 4.596, 0.304], [8.157, 4.914, 6.257], [5.088, 1.296, 1.356], [9.354, 5.931, 8.582], [3.433, 8.967, 8.919], [2.587, 3.699, 5.488], [1.032, 5.28, 9.444], [0.715, 7.31, 2.678], [6.035, 9.213, 3.419], [5.359, 3.295, 9.891], [0.975, 7.827, 8.591], [4.837, 10.407, 6.819], [0.125, 4.173, 7.066], [2.123, 9.733, 6.732], [9.54, 3.312, 9.705], [8.546, 8.433, 1.979], [4.884, 6.579, 10.05], [0.706, 9.379, 1.442]], "O": [[3.511, 0.239, 4.561], [6.75, 9.868, 0.87], [6.825, 5.885, 8.226], [9.492, 5.805, 3.587], [4.144, 4.367, 3.578], [0.601, 0.53, 4.736], [5.053, 6.676, 2.951], [8.504, 9.287, 4.713], [7.981, 5.267, 0.164], [5.367, 4.088, 6.072], [9.293, 3.965, 1.857], [5.544, 7.911, 7.742], [2.303, 2.482, 2.891], [6.612, 1.29, 5.2], [6.045, 2.003, 7.611], [3.816, 6.076, 6.691], [8.431, 7.684, 6.811], [1.397, 4.79, 3.243], [8.905, 2.302, 6.796], [0.791, 6.493, 5.24], [4.454, 9.176, 0.547], [6.156, 6.478, 5.577]], "Si": [[9.343, 3.691, 6.095], [8.625, 9.251, 6.408], [0.442, 6.08, 3.759], [5.925, 2.704, 0.801], [1.863, 1.4, 8.881], [0.971, 6.936, 10.021], [3.624, 9.819, 5.802], [3.841, 4.405, 6.511], [8.211, 6.181, 7.378], [8.746, 6.516, 10.086], [5.475, 5.088, 2.893], [0.15, 10.558, 0.302], [5.369, 10.54, 0.42], [8.716, 4.381, 3.402], [4.969, 7.266, 6.344], [2.634, 3.808, 3.78], [4.644, 8.215, 3.508], [5.084, 1.934, 8.933], [10.176, 8.039, 1.725], [7.715, 9.392, 3.215], [8.553, 3.73, 0.333], [1.802, 9.242, 8.424], [2.344, 4.129, 9.569], [1.583, 3.208, 6.831], [3.789, 7.968, 10.311], [1.989, 8.166, 1.887], [6.658, 4.926, 5.44], [4.706, 4.823, 0.024], [8.717, 1.001, 1.351], [0.827, 0.135, 6.311], [7.995, 9.026, 0.388], [4.347, 10.34, 8.454], [6.284, 0.66, 6.672], [6.175, 7.113, 9.052], [10.277, 4.497, 8.767]], "Y": [[1.861, 0.28, 3.04], [9.101, 0.907, 8.408], [8.91, 1.048, 4.88], [1.489, 6.277, 7.131], [0.88, 3.317, 1.256], [5.484, 0.718, 3.5]]}}, "run_times": ["melt and quench on the learned potential PET-MAD-S 1.6 (with VASP's single points, to correct its pressure), 6 runs (101 atoms): 4,649 to 5,017 s each on 4 vCPUs (Intel Xeon).", "r²SCAN+rVV10 relaxation in VASP, 6 runs (101 atoms): 337 to 1,490 s each on 16 vCPUs (AMD EPYC, Intel Xeon).", "r²SCAN response to a field in VASP, 4 runs (101 atoms): 1,224 to 1,727 s each on 16 vCPUs (AMD EPYC).", "r²SCAN+rVV10 force constants in VASP, 4 runs (101 atoms): 470 to 532 s each on 16 vCPUs (AMD EPYC).", "r²SCAN+rVV10 elastic constants in VASP, 6 runs (101 atoms): 651 to 1,500 s each on 16 vCPUs (AMD EPYC, Intel Xeon).", "HSE06 levels in VASP, 4 runs (101 atoms): 130 to 212 s each on 16 vCPUs (AMD EPYC, Intel Xeon).", "r²SCAN optical spectrum in VASP, 4 runs (101 atoms): 468 to 763 s each on 16 vCPUs (AMD EPYC)."]}